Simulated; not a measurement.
{"formula": "UPt5", "space_group": "F-43m", "property": "magnetic ground state among collinear orders", "method": {"name": "r²SCAN", "program": "dft", "known_error": "On compounds of Ce, Yb and the actinides in our tests, it told rightly whether a magnet has a net moment or is an antiferromagnet in 29 of 41, and gave moments to 30 of 43 that have no magnetic order."}, "notes": ["The moments are spins alone, and a site's is that within a sphere whose radius is about 0.4 of its atom's shortest bond.", "The values with spin–orbit coupling rest on a further run, with no atom moved and the spins started along c. All the others leave it out.", "A partly filled 5f shell has several states in r²SCAN, and a calculation can end in one that is up to 0.1 eV per atom above the lowest, with another gap and another ranking of the magnetic orders. In our tests, r²SCAN's volumes for metals with moments on uranium ran from 4% too small to 7% too large.", "The moments on uranium are the spins alone, without the orbital moment, which opposes the spin and is usually as large or larger. The real moments on uranium, and their order, may be quite different, and in many such metals they vanish.", "DFT can miss strong correlation in the 5f bands of uranium, so the real states at the Fermi level may be quite different.", "r²SCAN can give a metal moments that are too large, or that the real one lacks, and can choose the wrong order."], "caution": "Some of these results are doubtful; see the notes after them.", "structure": {"cell": {"a": 7.476}, "sites": [["U", "4a", 0, 0, 0], ["Pt", "4c", 0.25, 0.25, 0.25], ["Pt", "16e", 0.6245, 0.6245, 0.6245]], "relaxed_in": "r²SCAN", "starting_structure": "a calculated one from the Materials Project"}, "values": {"magnetic_order": "antiferromagnetic", "kind_of_order_is_decided_in_this_method": false, "net_moment_μB_per_formula_unit": 0.0, "site_moments_μB": {"U": [1.71, -1.71]}, "with_spin_orbit": {"sizes_of_spin_moments_μB": {"U": 1.43}}, "without_it_on_the_same_k_points": {"sizes_of_spin_moments_μB": {"U": 1.7}}, "list_of_orders": [{"order": "the ground state's order (spins opposed in 2/3 of the U–U pairs at 5.28 Å and 1/3 at 7.46 Å)", "energy_meV_per_magnetic_atom": -158}, {"order": "spins opposed in half of the U–U pairs at 5.28 Å and all at 7.46 Å", "energy_meV_per_magnetic_atom": -156}, {"order": "spins opposed in 2/3 of the U–U pairs at 5.28 Å and none at 7.46 Å", "energy_meV_per_magnetic_atom": -129}, {"order": "parallel spins", "energy_meV_per_magnetic_atom": 0}]}, "ground_state": {"method": "r²SCAN", "program": "dft", "energy_above_hull_meV_per_atom": 0}, "notes_on_the_results": {"notes": ["By their coarse meshes of k-points, the list's energies can be several meV off.", "The magnetic order is undecided, since the states that were compared may fill their orbitals differently. The values are for the one that ends lowest. Spins are opposed in 2/3 of the U–U pairs at 5.29 Å and in 1/3 at 7.48 Å.", "This is the lowest state found from five collinear starts. The list's distances and energies, per U, are from rougher runs with fewer k-points, on the structure relaxed from parallel spins. With the two compared states relaxed and with the full k-points, this state lies 21 meV per U below parallel spins. The list leaves out the state without moments, which lies at +143.", "Started afresh as the opposed orders were, parallel spins lie at −128 meV per U too, with another filling of the orbitals. So the differences from parallel spins in the list aren't couplings of the spins, and the order is in doubt."]}}